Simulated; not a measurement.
{"formula": "Fe2RhPd", "space_group": "P4/mmm", "property": "electric field gradients and quadrupole couplings", "method": {"name": "r²SCAN", "program": "our DFT code", "known_error": "In our tests on 74 crystals, none a known magnet or with a U, 83 quadrupole couplings lay typically 10% from the measured ones, but small ones can be far off, and in four salts with nearly degenerate d orbitals Fe's Mössbauer splittings were mostly 1.6 to 3 times too large."}, "notes": ["The gradients are for atoms at rest. Vzz is the tensor's principal value of largest size. A coupling is the size of eQVzz/h, for the isotope's tabulated quadrupole moment Q (Stone, IAEA, INDC(NDS)-0833, 2021).", "The gradient at Pd is what is left of large parts that cancel. In our repeats of gradients over 0.3 × 10²¹ V/m² that passed our other checks, our DFT code's and VASP's sizes differed by over a quarter at 3 of 36 sites of Pd and 12 of 55 of Pt.", "The gradients are those of the magnetic state, whose order, uneven filling of the orbitals or slight distortion can give a site a gradient or an asymmetry that the structure's symmetry forbids. Where it makes a site's atoms differ, the largest is given. An NQR line leaves out the hyperfine field of that order, which would split it.", "The remaining notes are on the crystal's structure and ground state.", "r²SCAN puts the magnetic metals Cr, Fe and Co too low in energy beside many of their compounds, so one that has been made can seem unstable, most of all where that element is among its competing phases.", "r²SCAN can give a metal moments that are too large, or that the real one lacks, and can choose the wrong order."], "caution": "Some of these results are doubtful; see the notes after them.", "values": {"sites": {"Fe": {"Vzz_1e21_V_per_m2": -0.76, "asymmetry": 0.0}, "Rh": {"Vzz_1e21_V_per_m2": 1.3, "asymmetry": 0.0}, "Pd": {"Vzz_1e21_V_per_m2": -0.68, "asymmetry": 0.0, "Vzz_axis": "along c", "isotope": "105Pd", "quadrupole_coupling_size_MHz": 10.9, "highest_NQR_line_MHz": 3.27}}}, "structure": {"cell": {"a": 2.829, "c": 6.84}, "sites": [["Fe", "2g", 0, 0, 0.2402], ["Rh", "1c", 0.5, 0.5, 0], ["Pd", "1d", 0.5, 0.5, 0.5]], "relaxed_in": "r²SCAN", "starting_structure": "a calculated one from the Alexandria database"}, "ground_state": {"method": "r²SCAN", "program": "our DFT code", "energy_above_hull_meV_per_atom": 63, "magnetic_order": "ferromagnetic", "kind_of_order_is_decided_in_this_method": false}, "notes_on_the_results": {"notes": ["By Löwdin's projections, Pd's d orbitals hold 9.37 electrons, and dxy + dx²−y² − (dxz + dyz)/2 − dz² is −0.05, with z along the axis of Vzz. These counts move charge from anions to cations, so they compare only between sites with like neighbours, and to about 0.03 electron. A positive imbalance makes Vzz more positive, but uneven p orbitals, which aren't counted, often outweigh it.", "At Fe and Rh, a coarser mesh of k-points may change the gradient by up to a quarter, or by 0.04 × 10²¹ V/m² where it is small.", "The remaining notes are on the crystal's structure and ground state.", "The magnetic order is undecided, since the lowest states are too close to rank with confidence.", "The ground state leaves out spin–orbit coupling, which is strong on Rh, and can change or remove the moments, and with them the order and any gap."]}, "run_times": {"this_property": ["Our DFT code, r²SCAN single point with electric field gradients, 2 runs (4 atoms, spin-polarised): 45 s (7,056 k-points) and 56 s (18,502 k-points) on 16 vCPUs (AMD EPYC).", "Our DFT code, r²SCAN single point (4 atoms, 3,888 k-points, spin-polarised): 1.7 min on 4 vCPUs (AMD EPYC).", "Together these used 34 vCPU-minutes."]}}